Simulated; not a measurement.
{"series": "Metals at charge +2 in amorphous AlN", "what_changes": "the metal", "about": "These values are gathered from the members' own records, and the series may have further members that aren't given here. A pair of members is compared in the methods that have both. The methods disagree on it if two put it in opposite orders, each by more than any stated margin, and it's otherwise too close to tell if one is within that margin. Signs are counted likewise. A percentage is null where the mean size is within the margin. Agreement between methods doesn't show that they're right.", "quantities": [{"quantity": "the barrier to moving 10 Å from the lowest site, in eV", "methods_and_checks": ["Plane-wave PAW DFT, at Γ, as means over one to four periodic amorphous cells. The cells were quenched by a learned potential, or built by bond switching with an assumed chemistry and annealed by one, and then relaxed by DFT. r²SCAN found the structures. The other methods are single points at its lowest sites and its one or two highest tops, and may themselves prefer others. DD-PBE0 is PBE0 with 1/ε∞ of exact exchange. The guest is one added atom, and a charge is the whole cell's. The barriers missed their check, as singly charged ions' barriers in SiO₂ and As₂Se₃ were about a quarter too low, and most other films and charges are unchecked. Cells scatter by about 20%, and barriers over 2.8 eV are usually too high, as lower chains are missed."], "members": [{"member": "Be", "note": "r²SCAN's cells give 2.60, 2.75 and 2.98.", "r²SCAN": 2.77, "r²SCAN+rVV10": 2.75, "PBEsol": 2.46, "HSE06": 2.77, "DD-PBE0": 2.75}, {"member": "Mg", "note": "r²SCAN's cells give 2.66, 2.87 and 2.85. Some have doubts on their state or path.", "r²SCAN": 2.79, "r²SCAN+rVV10": 2.79, "PBEsol": 2.64, "HSE06": 2.76, "DD-PBE0": 2.76}, {"member": "Ca", "note": "r²SCAN's cells give 2.77, 3.78 and 4.03. Some have doubts on their state or path.", "r²SCAN": 3.53, "r²SCAN+rVV10": 3.56, "PBEsol": 3.4, "HSE06": 3.43, "DD-PBE0": 3.43}, {"member": "Sr", "note": "r²SCAN's cells give 3.86, 4.84 and 4.47. Some have doubts on their state or path.", "r²SCAN": 4.39, "r²SCAN+rVV10": 4.45, "PBEsol": 4.3, "HSE06": 4.25, "DD-PBE0": 4.28}, {"member": "Zr", "note": "r²SCAN's cells give 3.56, 4.52 and 4.39. Some have doubts on their state or path.", "r²SCAN": 4.16, "r²SCAN+rVV10": 4.15, "PBEsol": 3.9, "HSE06": 4.15, "DD-PBE0": 4.14}, {"member": "Nb", "note": "r²SCAN's cells give 3.48, 3.93 and 3.42. Some have doubts on their state or path.", "r²SCAN": 3.61, "r²SCAN+rVV10": 3.6, "PBEsol": 3.42, "HSE06": 3.61, "DD-PBE0": 3.61}, {"member": "Ba", "note": "r²SCAN's cells give 4.69, 4.46 and 5.34. Some have doubts on their state or path.", "r²SCAN": 4.83, "r²SCAN+rVV10": 4.85, "PBEsol": 4.42, "HSE06": 4.69, "DD-PBE0": 4.7}, {"member": "Hf", "note": "r²SCAN's cells give 3.50, 5.65 and 4.52. Some have doubts on their state or path.", "r²SCAN": 4.56, "r²SCAN+rVV10": 4.52, "PBEsol": 4.13, "HSE06": 4.57, "DD-PBE0": 4.55}], "agreement": {"margin": 0.15, "all methods": {"on_each_member's_sign": {"agree": 8, "disagree": 0}, "on_each_pair's_order": {"agree": 22, "disagree": 1, "too_close_to_tell": 5}}, "r²SCAN+rVV10 against r²SCAN": {"on_each_member's_sign": {"agree": 8, "disagree": 0}, "on_each_pair's_order": {"agree": 25, "disagree": 0, "too_close_to_tell": 3}, "mean_difference": 0.00375, "mean_absolute_difference_as_percent_of_the_mean_size": 0.6, "mean_absolute_difference_in_changes_between_members_as_percent_of_their_mean_size": 4.0}, "PBEsol against r²SCAN": {"on_each_member's_sign": {"agree": 8, "disagree": 0}, "on_each_pair's_order": {"agree": 24, "disagree": 1, "too_close_to_tell": 3}, "mean_difference": -0.246, "mean_absolute_difference_as_percent_of_the_mean_size": 6.4, "mean_absolute_difference_in_changes_between_members_as_percent_of_their_mean_size": 16.4}, "HSE06 against r²SCAN": {"on_each_member's_sign": {"agree": 8, "disagree": 0}, "on_each_pair's_order": {"agree": 24, "disagree": 0, "too_close_to_tell": 4}, "mean_difference": -0.0512, "mean_absolute_difference_as_percent_of_the_mean_size": 1.4, "mean_absolute_difference_in_changes_between_members_as_percent_of_their_mean_size": 7.8}, "DD-PBE0 against r²SCAN": {"on_each_member's_sign": {"agree": 8, "disagree": 0}, "on_each_pair's_order": {"agree": 24, "disagree": 0, "too_close_to_tell": 4}, "mean_difference": -0.0525, "mean_absolute_difference_as_percent_of_the_mean_size": 1.4, "mean_absolute_difference_in_changes_between_members_as_percent_of_their_mean_size": 6.3}}}]}